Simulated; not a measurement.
{"formula": "Ba5Bi3", "space_group": "P6_3/mcm", "property": "a calculation that gave no result", "of": {"calculation": "the spins' linear response", "settings": {"transition": "Curie", "functional": "r2SCAN"}}, "method": {"name": "the spins' linear response, for the crystal as relaxed in r²SCAN+rVV10", "program": "dft"}, "notes": ["The remaining notes are on the crystal's structure and ground state.", "Without spin–orbit coupling, the gap in r²SCAN+rVV10 of a compound of Pb, Bi or Po can be far wider than the real one, as it is in PbTe and Bi₂Te₃.", "With spin–orbit coupling a gap in r²SCAN+rVV10 is usually too narrow, so it needn't be nearer the real one than the gap without.", "r²SCAN+rVV10 can choose the wrong magnetic order, or give one to a crystal that really has none."], "structure": {"cell": {"a": 10.194, "c": 7.843}, "sites": [["Ba", "4d", "1/3", "2/3", 0], ["Ba", "6g", 0.2544, 0, 0.25], ["Bi", "6g", 0.6092, 0, 0.25]], "relaxed_in": "r²SCAN+rVV10", "starting_structure": "a calculated one from the Materials Project"}, "ground_state": {"method": "r²SCAN+rVV10", "program": "dft", "energy_above_hull_meV_per_atom": 0, "magnetic_order": "ferromagnetic", "kind_of_order_is_decided_in_this_method": false}, "notes_on_the_results": {"notes": ["The calculation in r²SCAN gave no ordering temperature. The response couldn't be completed, as happens where a moment dies on the finer mesh or the state is unstable, so there are no values."]}, "run_times": {"this_calculation": ["r²SCAN single point (16 atoms, 36 k-points, spin-polarised, light settings): 34 s on 4 vCPUs (AMD EPYC).", "r²SCAN single point with exchange couplings, stopped by an error (16 atoms, 80 k-points, spin-polarised): 10 min on 16 vCPUs (Intel Xeon).", "Together these used 2.8 vCPU-hours."]}}